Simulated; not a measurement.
{"formula": "Rb5SiO4(OH)", "space_group": "C2/m", "property": "Seebeck coefficient against doping and temperature", "of": {"carriers": "holes"}, "method": {"name": "Boltzmann equation at a constant relaxation time, on r²SCAN's bands with spin–orbit coupling", "program": "The DFT code and BoltzTraP2 26.3.1", "known_error": "In our only tests with gaps over 1 eV in r²SCAN, on three oxides and TiCoSb, whose gaps reach 2.2 eV, it fell short of all 14 measured coefficients, typically by a third. Our checks add no k-points between the lines that a note describes, so a value can occasionally be off by several times what they show, above all where many bands cross near an edge, as in a supercell."}, "notes": ["Each mass is that of one parabolic band with as many holes and the same conductivity or Seebeck coefficient.", "The values without an axis are for grains of all orientations side by side. In so low a symmetry the axes are the conductivity's principal ones, which are found anew at each doping and temperature.", "While one sign of carrier conducts, the coefficient depends on how the relaxation time changes with energy, and not on its length. The second set of values has scattering in proportion to the density of states, which in doped crystals missed measurements by more, nearly always falling short, and sometimes had the wrong sign.", "Doping only moves the Fermi level in the static crystal's bands, which is crude at 10²¹ per cm³. Phonon drag and polarons are left out, and whether the crystal can be so doped or so heated isn't calculated.", "The remaining notes are on the crystal's structure and ground state.", "The gap in r²SCAN is typically 20 to 30% too narrow, by our tests."], "caution": "Some of these results are doubtful; see the notes after them.", "structure": {"cell": {"a": 7.381, "b": 10.773, "c": 11.957, "beta": 106.26}, "sites": [["Rb", "4g", 0, 0.1924, 0], ["Rb", "4i", 0.2311, 0, 0.4694], ["Rb", "4i", 0.2874, 0, 0.8969], ["Rb", "8j", 0.1526, 0.2598, 0.3017], ["H", "4h", 0, 0.2879, 0.5], ["Si", "4i", 0.3294, 0, 0.1957], ["O", "4h", 0, 0.1985, 0.5], ["O", "4i", 0.1084, 0, 0.2019], ["O", "4i", 0.4783, 0, 0.3276], ["O", "8j", 0.1303, 0.3753, 0.875]], "relaxed_in": "r²SCAN", "starting_structure": "a calculated one from the Materials Project"}, "values": {"net_doping_per_cm3": [1e+18, 1e+19, 1e+20, 1e+21], "seebeck_coefficient_microvolt_per_K": {"300 K": [772, 574, 375, 176], "600 K": [819, 620, 422, 222], "900 K": [840, 642, 443, 243]}, "seebeck_coefficient_with_scattering_by_density_of_states_microvolt_per_K": {"300 K": [755, 556, 358, 163], "600 K": [810, 612, 414, 214], "900 K": [835, 637, 438, 238]}, "seebeck_coefficient_by_axis_microvolt_per_K": {"best conducting": {"300 K": [764, 566, 368, 168], "600 K": [814, 616, 417, 217], "900 K": [838, 640, 441, 241]}, "second": {"300 K": [802, 604, 405, 206], "600 K": [836, 637, 439, 238], "900 K": [850, 651, 453, 252]}, "third": {"300 K": [762, 564, 365, 164], "600 K": [809, 611, 412, 212], "900 K": [832, 634, 435, 235]}}, "conductivity_over_relaxation_time_1e18_per_ohm_m_s": {"300 K": [0.0015, 0.015, 0.15, 1.3], "600 K": [0.00081, 0.0081, 0.081, 0.74], "900 K": [0.00053, 0.0053, 0.053, 0.5]}, "conductivity_over_relaxation_time_by_axis_1e18_per_ohm_m_s": {"best conducting": {"300 K": [0.0028, 0.028, 0.27, 2.4], "600 K": [0.0014, 0.014, 0.14, 1.3], "900 K": [0.0009, 0.009, 0.09, 0.84]}, "second": {"300 K": [0.00096, 0.0096, 0.095, 0.9], "600 K": [0.00062, 0.0062, 0.061, 0.58], "900 K": [0.00043, 0.0043, 0.043, 0.41]}, "third": {"300 K": [0.00087, 0.0086, 0.085, 0.73], "600 K": [0.00042, 0.0042, 0.042, 0.38], "900 K": [0.00027, 0.0027, 0.026, 0.25]}}, "fermi_level_below_the_valence_band_top_eV": {"300 K": [-0.19, -0.13, -0.07, -0.01], "600 K": [-0.43, -0.31, -0.19, -0.07], "900 K": [-0.68, -0.5, -0.32, -0.14]}, "conductivity_mass_in_electron_masses": {"300 K": [18, 18, 19, 21], "600 K": [35, 35, 35, 38], "900 K": [53, 53, 53, 57]}, "seebeck_mass_in_electron_masses": {"300 K": [8.6, 8.6, 8.6, 7.8], "600 K": [6.2, 6.2, 6.2, 5.8], "900 K": [4.9, 4.9, 4.9, 4.6]}, "highest_power_factor_over_relaxation_time_1e10_W_per_m_K2_s": {"300 K": 4.2, "600 K": 3.7, "900 K": 2.9}, "doping_at_that_power_factor_per_cm3": {"300 K": 8e+20, "600 K": 1e+21, "900 K": 1e+21}, "seebeck_coefficient_at_that_power_factor_microvolt_per_K": {"300 K": 192, "600 K": 222, "900 K": 243}, "gap_of_these_bands_eV": 3.36}, "ground_state": {"method": "r²SCAN", "program": "dft", "energy_above_hull_meV_per_atom": 0, "magnetic_order": "none"}, "notes_on_the_results": {"notes": ["The holes are so heavy that they may hop rather than move in bands, which the calculation assumes.", "The bands have a gap of 3.36 eV, against a gap of 3.36 eV without spin–orbit coupling.", "Within 0.3 eV of their top, the valence bands have maxima at the zone-boundary point k = (0, 1, 0) (one valley), at the zone-boundary point k = (0.5, 0.5, −0.5) (one valley, 0.01 eV lower), at a point near k = (0.22, 0.98, −0.25) (2 valleys, 0.04 eV lower), at a point near k = (0.73, 0, −0.28) (2 valleys, 0.09 eV lower) and further off at other points. Here k is in the reciprocal axes of the conventional cell. Valleys with a barrier of under 15 meV between them count as one. Where two bands cross, the interpolation can make the crossing look like a valley.", "The sums count the calculated bands' states within 1.2 eV of the band edges, with BoltzTraP2's limit on the Fermi function's argument (fd._FD_XMAX) set to 60. For the second set, our script finds the mean squared velocity at each energy in bins of 0.005 meV, on up to eight randomly shifted k-meshes.", "BoltzTraP2 interpolated the bands from 306 k-points that symmetry leaves distinct, and misses further points near the edges by about 1 meV. The crystal's lattice planes lie up to 11.5 Å apart, so each k-point near a band edge was put on a line of 12 across the zone, at right angles to those planes. As a check, the sums were repeated with lines of half as many, and with a Fourier series that is smoother from one line to the next, each time with other random shifts. That changes the given tables of Seebeck coefficients and conductivities by 3% or less, with a coefficient's size taken as at least 86 μV/K and at most 500.", "The highest power factor is sought among the dopings of 10¹⁷ to 10²¹ per cm³ that give the coefficient the carriers' own sign, and leave the Fermi level within 0.5 eV of the gap. At 600 and 900 K it is still rising at one of those limits."]}, "run_times": {"this_property": ["r²SCAN+SOC single point with band energies, 3 runs (24 atoms, 24 k-points): from 14 s (bands at 26 k-points) to 67 s (bands at 32 k-points) on 16 vCPUs, summing to 2.0 min.", "r²SCAN+SOC single point with band energies (24 atoms, 24 k-points, bands at 212 k-points): 4.5 min on 16 vCPUs (Intel Xeon).", "BoltzTraP2, band interpolation and Boltzmann transport, 3 runs (24 atoms, 14 bands): from 10 s to 13 s (both of those: 306 irreducible k-points) on 4 vCPUs (AMD EPYC), summing to 34 s.", "BoltzTraP2, band interpolation and search for valleys (24 atoms, 14 bands, 100 irreducible k-points): 2 s on 4 vCPUs (Intel Xeon).", "Together these used 1.8 vCPU-hours."]}}